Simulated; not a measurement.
{"series": "A film of tetragonal (P4mm) BaTiO₃ (001), 17 cation planes thick, at −1% strain, between Pt(001) electrodes", "what_changes": "the film's endings", "about": "These values are gathered from the members' own records, and the series may have further members that aren't given here. A pair of members is compared in the methods that have both. The methods disagree on it if two put it in opposite orders, each by more than any stated margin, and it's otherwise too close to tell if one is within that margin. Signs are counted likewise. A percentage is null where the mean size is within the margin. Agreement between methods doesn't show that they're right.", "quantities": [{"quantity": "the electron barrier at the top electrode, with the polarisation pointing towards it, with HSE06's band edges, in eV", "methods_and_checks": ["Each is a shorted, periodic stack at 0 K, relaxed in r²SCAN+rVV10 in VASP from one domain, with interfaces that the learned potential PET-MAD proposed. The other methods are single points on that structure. The electrodes are strained onto the film, by amounts and in cells that can differ between members. An alloy is one ordered arrangement. A stack with an electrode of pure Fe, Co or Ni has collinear spin, and any other has no spin, even if it's magnetic. A barrier is the distance from the Fermi level to the film's band edge, extrapolated to its outermost cations along the straight line of the electrostatic potential at its middle's atoms, whose slope is the field. In a polar (001) fluorite that line is fitted with a tail from each face, which falls to 31% a plane, so its field is the one that the middle would have without the faces' distortions. The values with HSE06's edges are r²SCAN+rVV10's, moved by HSE06's shift of the edge in the film's bulk, so for one bulk their changes are r²SCAN+rVV10's own. These ideal interfaces miss our marks against measured ones, which are rough, oxidised and full of defects. Our 52 barriers with HSE06's edges are a mean of 0.6 eV (28%) off, counting three that we couldn't calculate as wholly wrong, and their changes between electrodes 0.47 eV (94%), with 71% of signs right. In GaN the Fermi level always came out too near the valence band, by up to 1.2 eV. In our own tests, HSE06 in the whole stack differed from its edges alone by a mean of 0.15 eV, and by up to 0.7 (25%). An electrode twice as thick moved two stacks' barriers by up to 0.07 eV (3%), and Quantum ESPRESSO matched VASP's PBEsol barriers to a mean of 0.01 eV (under 1%). Faces of nearly the same energy can have very different barriers, and the search can miss a lower one. Between HfO₂, Hf₀.₅Zr₀.₅O₂ and ZrO₂ on one electrode, beyond the usual shift between those films, 30% of the barriers differed by over 0.25 eV (14% of their mean), and the worst by 2.5 eV, which can reverse the change on switching. So such a difference may come from the face that was found, and not from the film or electrode."]}, {"quantity": "the electron barrier at the top electrode, with the polarisation pointing towards it, in eV", "methods_and_checks": ["Each is a shorted, periodic stack at 0 K, relaxed in r²SCAN+rVV10 in VASP from one domain, with interfaces that the learned potential PET-MAD proposed. The other methods are single points on that structure. The electrodes are strained onto the film, by amounts and in cells that can differ between members. An alloy is one ordered arrangement. A stack with an electrode of pure Fe, Co or Ni has collinear spin, and any other has no spin, even if it's magnetic. A barrier is the distance from the Fermi level to the film's band edge, extrapolated to its outermost cations along the straight line of the electrostatic potential at its middle's atoms, whose slope is the field. In a polar (001) fluorite that line is fitted with a tail from each face, which falls to 31% a plane, so its field is the one that the middle would have without the faces' distortions. These ideal interfaces miss our marks against measured ones, which are rough, oxidised and full of defects. Our 52 barriers with HSE06's edges are a mean of 0.6 eV (28%) off, counting three that we couldn't calculate as wholly wrong, and their changes between electrodes 0.47 eV (94%), with 71% of signs right. In GaN the Fermi level always came out too near the valence band, by up to 1.2 eV. In our own tests, HSE06 in the whole stack differed from its edges alone by a mean of 0.15 eV, and by up to 0.7 (25%). An electrode twice as thick moved two stacks' barriers by up to 0.07 eV (3%), and Quantum ESPRESSO matched VASP's PBEsol barriers to a mean of 0.01 eV (under 1%). Faces of nearly the same energy can have very different barriers, and the search can miss a lower one. Between HfO₂, Hf₀.₅Zr₀.₅O₂ and ZrO₂ on one electrode, beyond the usual shift between those films, 30% of the barriers differed by over 0.25 eV (14% of their mean), and the worst by 2.5 eV, which can reverse the change on switching. So such a difference may come from the face that was found, and not from the film or electrode."]}, {"quantity": "the electron barrier at the top electrode, with the polarisation pointing away from it, with HSE06's band edges, in eV", "methods_and_checks": ["Each is a shorted, periodic stack at 0 K, relaxed in r²SCAN+rVV10 in VASP from one domain, with interfaces that the learned potential PET-MAD proposed. The other methods are single points on that structure. The electrodes are strained onto the film, by amounts and in cells that can differ between members. An alloy is one ordered arrangement. A stack with an electrode of pure Fe, Co or Ni has collinear spin, and any other has no spin, even if it's magnetic. A barrier is the distance from the Fermi level to the film's band edge, extrapolated to its outermost cations along the straight line of the electrostatic potential at its middle's atoms, whose slope is the field. In a polar (001) fluorite that line is fitted with a tail from each face, which falls to 31% a plane, so its field is the one that the middle would have without the faces' distortions. The values with HSE06's edges are r²SCAN+rVV10's, moved by HSE06's shift of the edge in the film's bulk, so for one bulk their changes are r²SCAN+rVV10's own. These ideal interfaces miss our marks against measured ones, which are rough, oxidised and full of defects. Our 52 barriers with HSE06's edges are a mean of 0.6 eV (28%) off, counting three that we couldn't calculate as wholly wrong, and their changes between electrodes 0.47 eV (94%), with 71% of signs right. In GaN the Fermi level always came out too near the valence band, by up to 1.2 eV. In our own tests, HSE06 in the whole stack differed from its edges alone by a mean of 0.15 eV, and by up to 0.7 (25%). An electrode twice as thick moved two stacks' barriers by up to 0.07 eV (3%), and Quantum ESPRESSO matched VASP's PBEsol barriers to a mean of 0.01 eV (under 1%). Faces of nearly the same energy can have very different barriers, and the search can miss a lower one. Between HfO₂, Hf₀.₅Zr₀.₅O₂ and ZrO₂ on one electrode, beyond the usual shift between those films, 30% of the barriers differed by over 0.25 eV (14% of their mean), and the worst by 2.5 eV, which can reverse the change on switching. So such a difference may come from the face that was found, and not from the film or electrode."], "members": [{"member": "ending in BaO", "HSE06's edges on r²SCAN+rVV10's line-up": 0.9}, {"member": "ending in TiO₂", "note": "It has doubts on the k-mesh. ", "HSE06's edges on r²SCAN+rVV10's line-up": 0.82}]}, {"quantity": "the electron barrier at the top electrode, with the polarisation pointing away from it, in eV", "methods_and_checks": ["Each is a shorted, periodic stack at 0 K, relaxed in r²SCAN+rVV10 in VASP from one domain, with interfaces that the learned potential PET-MAD proposed. The other methods are single points on that structure. The electrodes are strained onto the film, by amounts and in cells that can differ between members. An alloy is one ordered arrangement. A stack with an electrode of pure Fe, Co or Ni has collinear spin, and any other has no spin, even if it's magnetic. A barrier is the distance from the Fermi level to the film's band edge, extrapolated to its outermost cations along the straight line of the electrostatic potential at its middle's atoms, whose slope is the field. In a polar (001) fluorite that line is fitted with a tail from each face, which falls to 31% a plane, so its field is the one that the middle would have without the faces' distortions. These ideal interfaces miss our marks against measured ones, which are rough, oxidised and full of defects. Our 52 barriers with HSE06's edges are a mean of 0.6 eV (28%) off, counting three that we couldn't calculate as wholly wrong, and their changes between electrodes 0.47 eV (94%), with 71% of signs right. In GaN the Fermi level always came out too near the valence band, by up to 1.2 eV. In our own tests, HSE06 in the whole stack differed from its edges alone by a mean of 0.15 eV, and by up to 0.7 (25%). An electrode twice as thick moved two stacks' barriers by up to 0.07 eV (3%), and Quantum ESPRESSO matched VASP's PBEsol barriers to a mean of 0.01 eV (under 1%). Faces of nearly the same energy can have very different barriers, and the search can miss a lower one. Between HfO₂, Hf₀.₅Zr₀.₅O₂ and ZrO₂ on one electrode, beyond the usual shift between those films, 30% of the barriers differed by over 0.25 eV (14% of their mean), and the worst by 2.5 eV, which can reverse the change on switching. So such a difference may come from the face that was found, and not from the film or electrode."], "members": [{"member": "ending in BaO", "r²SCAN+rVV10": 0.5, "PBEsol": 0.37, "LDA": 0.32, "RPBE": 0.4}, {"member": "ending in TiO₂", "note": "It has doubts on the k-mesh. ", "r²SCAN+rVV10": 0.42, "PBEsol": 0.31, "LDA": 0.29, "RPBE": 0.34, "TASK": 0.56}]}, {"quantity": "the upward polarisation in the film's middle, as a share of the bulk's at the same strain, after relaxing from the upward state", "methods_and_checks": ["Each is a shorted, periodic stack at 0 K, relaxed in r²SCAN+rVV10 in VASP from one domain, with interfaces that the learned potential PET-MAD proposed. The other methods are single points on that structure. The electrodes are strained onto the film, by amounts and in cells that can differ between members. An alloy is one ordered arrangement. A stack with an electrode of pure Fe, Co or Ni has collinear spin, and any other has no spin, even if it's magnetic. The barriers' changes on switching also miss our mark. Eight are a mean of 0.7 eV (130%) from measured ones, which is worse than guessing no change. SrRuO₃'s screening length on BaTiO₃ is 2.1 and 3.4 times two measured ones. An electrode twice as thick moved two stacks' changes by 0.05 eV (14 and 10%). Faces of nearly the same energy can have very different barriers, and the search can miss a lower one. Between HfO₂, Hf₀.₅Zr₀.₅O₂ and ZrO₂ on one electrode, beyond the usual shift between those films, 30% of the barriers differed by over 0.25 eV (14% of their mean), and the worst by 2.5 eV, which can reverse the change on switching. So such a difference may come from the face that was found, and not from the film or electrode."], "members": [{"member": "ending in BaO", "r²SCAN+rVV10": 1.09}, {"member": "ending in TiO₂", "note": "It has doubts on the k-mesh. ", "r²SCAN+rVV10": 0.82}]}, {"quantity": "the top electrode's electron barrier with the polarisation pointing away from it, less that with it pointing towards it, in eV", "methods_and_checks": ["Each is a shorted, periodic stack at 0 K, relaxed in r²SCAN+rVV10 in VASP from one domain, with interfaces that the learned potential PET-MAD proposed. The other methods are single points on that structure. The electrodes are strained onto the film, by amounts and in cells that can differ between members. An alloy is one ordered arrangement. A stack with an electrode of pure Fe, Co or Ni has collinear spin, and any other has no spin, even if it's magnetic. A barrier is the distance from the Fermi level to the film's band edge, extrapolated to its outermost cations along the straight line of the electrostatic potential at its middle's atoms, whose slope is the field. In a polar (001) fluorite that line is fitted with a tail from each face, which falls to 31% a plane, so its field is the one that the middle would have without the faces' distortions. A cubic electrode on a perovskite starts from one registry in both polarities, and otherwise each polarity has its own lowest interfaces. A change in their bonding can outweigh the imperfect screening, and reverse the sign. The barriers' changes on switching also miss our mark. Eight are a mean of 0.7 eV (130%) from measured ones, which is worse than guessing no change. SrRuO₃'s screening length on BaTiO₃ is 2.1 and 3.4 times two measured ones. An electrode twice as thick moved two stacks' changes by 0.05 eV (14 and 10%). Faces of nearly the same energy can have very different barriers, and the search can miss a lower one. Between HfO₂, Hf₀.₅Zr₀.₅O₂ and ZrO₂ on one electrode, beyond the usual shift between those films, 30% of the barriers differed by over 0.25 eV (14% of their mean), and the worst by 2.5 eV, which can reverse the change on switching. So such a difference may come from the face that was found, and not from the film or electrode."]}, {"quantity": "the top electrode's effective screening length, in Å", "methods_and_checks": ["Each is a shorted, periodic stack at 0 K, relaxed in r²SCAN+rVV10 in VASP from one domain, with interfaces that the learned potential PET-MAD proposed. The other methods are single points on that structure. The electrodes are strained onto the film, by amounts and in cells that can differ between members. An alloy is one ordered arrangement. A stack with an electrode of pure Fe, Co or Ni has collinear spin, and any other has no spin, even if it's magnetic. A barrier is the distance from the Fermi level to the film's band edge, extrapolated to its outermost cations along the straight line of the electrostatic potential at its middle's atoms, whose slope is the field. In a polar (001) fluorite that line is fitted with a tail from each face, which falls to 31% a plane, so its field is the one that the middle would have without the faces' distortions. The effective screening length is ε₀ times the barrier's change on switching, over the displacement field's. A cubic electrode on a perovskite starts from one registry in both polarities, and otherwise each polarity has its own lowest interfaces. A change in their bonding can outweigh the imperfect screening, and reverse the sign. The barriers' changes on switching also miss our mark. Eight are a mean of 0.7 eV (130%) from measured ones, which is worse than guessing no change. SrRuO₃'s screening length on BaTiO₃ is 2.1 and 3.4 times two measured ones. An electrode twice as thick moved two stacks' changes by 0.05 eV (14 and 10%). Faces of nearly the same energy can have very different barriers, and the search can miss a lower one. Between HfO₂, Hf₀.₅Zr₀.₅O₂ and ZrO₂ on one electrode, beyond the usual shift between those films, 30% of the barriers differed by over 0.25 eV (14% of their mean), and the worst by 2.5 eV, which can reverse the change on switching. So such a difference may come from the face that was found, and not from the film or electrode."]}, {"quantity": "the field along the polarisation, in MV/cm", "methods_and_checks": ["Each is a shorted, periodic stack at 0 K, relaxed in r²SCAN+rVV10 in VASP from one domain, with interfaces that the learned potential PET-MAD proposed. The other methods are single points on that structure. The electrodes are strained onto the film, by amounts and in cells that can differ between members. An alloy is one ordered arrangement. A stack with an electrode of pure Fe, Co or Ni has collinear spin, and any other has no spin, even if it's magnetic. A barrier is the distance from the Fermi level to the film's band edge, extrapolated to its outermost cations along the straight line of the electrostatic potential at its middle's atoms, whose slope is the field. In a polar (001) fluorite that line is fitted with a tail from each face, which falls to 31% a plane, so its field is the one that the middle would have without the faces' distortions. A cubic electrode on a perovskite starts from one registry in both polarities, and otherwise each polarity has its own lowest interfaces. A change in their bonding can outweigh the imperfect screening, and reverse the sign. The barriers' changes on switching also miss our mark. Eight are a mean of 0.7 eV (130%) from measured ones, which is worse than guessing no change. SrRuO₃'s screening length on BaTiO₃ is 2.1 and 3.4 times two measured ones. An electrode twice as thick moved two stacks' changes by 0.05 eV (14 and 10%). Faces of nearly the same energy can have very different barriers, and the search can miss a lower one. Between HfO₂, Hf₀.₅Zr₀.₅O₂ and ZrO₂ on one electrode, beyond the usual shift between those films, 30% of the barriers differed by over 0.25 eV (14% of their mean), and the worst by 2.5 eV, which can reverse the change on switching. So such a difference may come from the face that was found, and not from the film or electrode."]}]}